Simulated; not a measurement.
{"formula": "ZrVZn4", "space_group": "F-43m", "property": "magnetic moments under pressure", "method": {"name": "r²SCAN, from cells of slightly less and more volume with the shape and atoms relaxed, at 0 K", "program": "dft", "known_error": "In our tests of r²SCAN on three strongly magnetic metals, the net moment's fall with pressure was within 12% of the measured one in two of them, but three times too small in YFe₂, and in 29 crystals whose d ln m/d ln V was 1 or more, another meta-GGA found no magnetic order in half, and typically differed by a factor of two in the rest."}, "notes": ["The remaining notes are on the crystal's structure and ground state.", "r²SCAN can give a metal moments that are too large, or that the real one lacks, and can choose the wrong order."], "values": {"log_moment_slope_with_log_volume": 1.13, "hydrostatic_bulk_modulus_GPa": 115}, "structure": {"cell": {"a": 7.161}, "sites": [["Zr", "4a", 0, 0, 0], ["V", "4c", 0.25, 0.25, 0.25], ["Zn", "16e", 0.6249, 0.6249, 0.6249]], "relaxed_in": "r²SCAN", "starting_structure": "a calculated one from the Alexandria database"}, "ground_state": {"method": "r²SCAN", "program": "dft", "energy_above_hull_meV_per_atom": 0, "magnetic_order": "ferromagnetic"}, "notes_on_the_results": {"notes": ["With 2% less and more volume (steps of 0.02 in ln V), and the shape and atoms relaxed, in the same magnetic order, the pressure changes by +2.40 and −2.20 GPa, which is a bulk modulus of 115 GPa.", "The integral of the spin density's size, which is 0.62 μB per atom, changes by −2.33% when squeezed and by +2.21% when stretched, so d ln m/d ln V is 1.13. The net moment changes by −0.040 and +0.037 μB per formula unit."]}, "run_times": {"this_property": ["r²SCAN relaxation in a fixed cell, 3 runs (6 atoms, 1,024 k-points, spin-polarised): from 9 s (2 steps) to 11 s (3 steps) on 16 vCPUs (Intel Xeon), summing to 30 s."]}}